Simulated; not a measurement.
{"series": "A free film of monoclinic (P2₁/c) ZrO2 with (-111) faces, 6 layers of cations thick, at its crystal's own lattice, with 2 × (H2O taken up) on each face of the cell, doped with 1 × (a dopant's neutral group) in the cell", "what_changes": "the dopant", "about": "These values are gathered from the members' own records, and the series may have further members that aren't given here. A pair of members is compared in the methods that have both. The methods disagree on it if two put it in opposite orders, each by more than any stated margin, and it's otherwise too close to tell if one is within that margin. Signs are counted likewise. A percentage is null where the mean size is within the margin. Agreement between methods doesn't show that they're right.", "quantities": [{"quantity": "the segregation energy from the middle to the top layer, in eV for each atom of the first-named dopant", "methods_and_checks": ["Single points, in VASP unless another code is named, on r²SCAN+rVV10 structures that the learned potential PET-MAD searched, at 0 K with static nuclei. One-shot HSE06 is HSE06's energy and levels on r²SCAN+rVV10's orbitals, without self-consistency. Each member is in the lowest form that was found to keep its phase and its dopants' depth, and their sites in those needn't be alike. r²SCAN+rVV10's segregation energies, against 4 estimated from annealed surfaces (Y in ZrO2 and Al2O3, Ca in MgO and Mg in Al2O3): 143% off on average (our mark is 50%), and 3 are too large in size; 4 of 4 have the right sign. This missed our marks. Their trends across dopants, and the solution energies, are unchecked. A search with twice the effort, from another seed, found a lower form, by over 0.05 eV a cell, in 3 of 35 of the dopants' depths that keep their phase. The largest gain was 1.05 eV a cell, or 70% of their mean solution energy."], "members": [{"member": "2 N for O and 1 O vacancy", "r²SCAN+rVV10": -2.064, "r²SCAN": -2.027, "PBEsol": -1.787, "LDA": -1.876, "one-shot HSE06": -1.906}, {"member": "1 Sr for Zr and 1 O vacancy", "note": "Its record lists doubts.", "r²SCAN+rVV10": -2.15, "r²SCAN": -2.061, "PBEsol": -1.902, "LDA": -2.054, "one-shot HSE06": -2.032}, {"member": "1 Al for Zr and 1 interstitial H", "r²SCAN+rVV10": -0.926, "r²SCAN": -0.907, "PBEsol": -0.91, "LDA": -1.022, "one-shot HSE06": -0.935}, {"member": "1 La for Zr and 1 interstitial H", "r²SCAN+rVV10": -1.453, "r²SCAN": -1.511, "PBEsol": -1.43, "LDA": -1.393, "one-shot HSE06": -1.647}, {"member": "2 Al for Zr and 1 O vacancy", "note": "Its record lists doubts.", "r²SCAN+rVV10": -1.099, "r²SCAN": -1.046, "PBEsol": -0.96, "LDA": -1.076, "one-shot HSE06": -1.056}, {"member": "2 Gd for Zr and 1 O vacancy", "r²SCAN+rVV10": -0.905, "r²SCAN": -0.896, "PBEsol": -0.839, "LDA": -0.853, "one-shot HSE06": -0.898}, {"member": "2 La for Zr and 1 O vacancy", "note": "Its record lists doubts.", "r²SCAN+rVV10": -1.087, "r²SCAN": -1.113, "PBEsol": -1.042, "LDA": -1.028, "one-shot HSE06": -1.158}, {"member": "2 Y for Zr and 1 O vacancy", "r²SCAN+rVV10": -0.884, "r²SCAN": -0.863, "PBEsol": -0.808, "LDA": -0.829, "one-shot HSE06": -0.857}, {"member": "1 Ge for Zr", "r²SCAN+rVV10": -0.653, "r²SCAN": -0.651, "PBEsol": -0.55, "LDA": -0.642, "one-shot HSE06": -0.676}, {"member": "1 Si for Zr", "note": "Its record lists doubts.", "r²SCAN+rVV10": -1.335, "r²SCAN": -1.283, "PBEsol": -1.363, "LDA": -1.647, "one-shot HSE06": -1.37}, {"member": "1 Ti for Zr", "r²SCAN+rVV10": -0.189, "r²SCAN": -0.186, "PBEsol": -0.133, "LDA": -0.223, "one-shot HSE06": -0.205}], "agreement": {"margin": 0.03, "all methods": {"on_each_member's_sign": {"agree": 11, "disagree": 0}, "on_each_pair's_order": {"agree": 50, "disagree": 2, "too_close_to_tell": 3}}, "r²SCAN against r²SCAN+rVV10": {"on_each_member's_sign": {"agree": 11, "disagree": 0}, "on_each_pair's_order": {"agree": 52, "disagree": 0, "too_close_to_tell": 3}, "mean_difference": 0.0183, "mean_absolute_difference_as_percent_of_the_mean_size": 2.9, "mean_absolute_difference_in_changes_between_members_as_percent_of_their_mean_size": 7.0}, "PBEsol against r²SCAN+rVV10": {"on_each_member's_sign": {"agree": 11, "disagree": 0}, "on_each_pair's_order": {"agree": 52, "disagree": 0, "too_close_to_tell": 3}, "mean_difference": 0.0928, "mean_absolute_difference_as_percent_of_the_mean_size": 8.5, "mean_absolute_difference_in_changes_between_members_as_percent_of_their_mean_size": 16.1}, "LDA against r²SCAN+rVV10": {"on_each_member's_sign": {"agree": 11, "disagree": 0}, "on_each_pair's_order": {"agree": 50, "disagree": 1, "too_close_to_tell": 4}, "mean_difference": 0.00927, "mean_absolute_difference_as_percent_of_the_mean_size": 7.7, "mean_absolute_difference_in_changes_between_members_as_percent_of_their_mean_size": 20.2}, "one-shot HSE06 against r²SCAN+rVV10": {"on_each_member's_sign": {"agree": 11, "disagree": 0}, "on_each_pair's_order": {"agree": 52, "disagree": 0, "too_close_to_tell": 3}, "mean_difference": 0.000455, "mean_absolute_difference_as_percent_of_the_mean_size": 5.5, "mean_absolute_difference_in_changes_between_members_as_percent_of_their_mean_size": 15.8}}}, {"quantity": "the segregation energy from the middle to the second layer, in eV for each atom of the first-named dopant", "methods_and_checks": ["Single points, in VASP unless another code is named, on r²SCAN+rVV10 structures that the learned potential PET-MAD searched, at 0 K with static nuclei. One-shot HSE06 is HSE06's energy and levels on r²SCAN+rVV10's orbitals, without self-consistency. Each member is in the lowest form that was found to keep its phase and its dopants' depth, and their sites in those needn't be alike. r²SCAN+rVV10's segregation energies, against 4 estimated from annealed surfaces (Y in ZrO2 and Al2O3, Ca in MgO and Mg in Al2O3): 143% off on average (our mark is 50%), and 3 are too large in size; 4 of 4 have the right sign. This missed our marks. Their trends across dopants, and the solution energies, are unchecked. A search with twice the effort, from another seed, found a lower form, by over 0.05 eV a cell, in 3 of 35 of the dopants' depths that keep their phase. The largest gain was 1.05 eV a cell, or 70% of their mean solution energy."], "members": [{"member": "2 N for O and 1 O vacancy", "r²SCAN+rVV10": -0.034, "r²SCAN": -0.026, "PBEsol": -0.041, "LDA": -0.053, "one-shot HSE06": -0.013}, {"member": "1 Sr for Zr and 1 O vacancy", "note": "Its record lists doubts.", "r²SCAN+rVV10": -0.211, "r²SCAN": -0.181, "PBEsol": -0.249, "LDA": -0.334, "one-shot HSE06": -0.228}, {"member": "1 Al for Zr and 1 interstitial H", "r²SCAN+rVV10": -0.093, "r²SCAN": -0.062, "PBEsol": -0.104, "LDA": -0.163, "one-shot HSE06": -0.064}, {"member": "1 La for Zr and 1 interstitial H", "r²SCAN+rVV10": -0.055, "r²SCAN": -0.116, "PBEsol": -0.157, "LDA": -0.174, "one-shot HSE06": -0.217}, {"member": "2 Al for Zr and 1 O vacancy", "note": "Its record lists doubts.", "r²SCAN+rVV10": -0.435, "r²SCAN": -0.373, "PBEsol": -0.408, "LDA": -0.5, "one-shot HSE06": -0.349}, {"member": "2 Gd for Zr and 1 O vacancy", "r²SCAN+rVV10": -0.244, "r²SCAN": -0.246, "PBEsol": -0.257, "LDA": -0.274, "one-shot HSE06": -0.252}, {"member": "2 La for Zr and 1 O vacancy", "note": "Its record lists doubts.", "r²SCAN+rVV10": -0.17, "r²SCAN": -0.195, "PBEsol": -0.237, "LDA": -0.253, "one-shot HSE06": -0.264}, {"member": "2 Y for Zr and 1 O vacancy", "r²SCAN+rVV10": -0.209, "r²SCAN": -0.208, "PBEsol": -0.213, "LDA": -0.229, "one-shot HSE06": -0.215}, {"member": "1 Ge for Zr", "r²SCAN+rVV10": -0.116, "r²SCAN": -0.124, "PBEsol": -0.111, "LDA": -0.11, "one-shot HSE06": -0.109}, {"member": "1 Si for Zr", "note": "Its record lists doubts.", "r²SCAN+rVV10": -0.498, "r²SCAN": -0.478, "PBEsol": -0.478, "LDA": -0.597, "one-shot HSE06": -0.51}, {"member": "1 Ti for Zr", "r²SCAN+rVV10": -0.024, "r²SCAN": -0.007, "PBEsol": -0.01, "LDA": -0.038, "one-shot HSE06": -0.004}], "agreement": {"margin": 0.03, "all methods": {"on_each_member's_sign": {"agree": 9, "disagree": 0, "too_close_to_tell": 2}, "on_each_pair's_order": {"agree": 43, "disagree": 6, "too_close_to_tell": 6}}, "r²SCAN against r²SCAN+rVV10": {"on_each_member's_sign": {"agree": 9, "disagree": 0, "too_close_to_tell": 2}, "on_each_pair's_order": {"agree": 47, "disagree": 1, "too_close_to_tell": 7}, "mean_difference": 0.00664, "mean_absolute_difference_as_percent_of_the_mean_size": 12.7, "mean_absolute_difference_in_changes_between_members_as_percent_of_their_mean_size": 20.8}, "PBEsol against r²SCAN+rVV10": {"on_each_member's_sign": {"agree": 10, "disagree": 0, "too_close_to_tell": 1}, "on_each_pair's_order": {"agree": 45, "disagree": 2, "too_close_to_tell": 8}, "mean_difference": -0.016, "mean_absolute_difference_as_percent_of_the_mean_size": 14.7, "mean_absolute_difference_in_changes_between_members_as_percent_of_their_mean_size": 24.5}, "LDA against r²SCAN+rVV10": {"on_each_member's_sign": {"agree": 10, "disagree": 0, "too_close_to_tell": 1}, "on_each_pair's_order": {"agree": 46, "disagree": 2, "too_close_to_tell": 7}, "mean_difference": -0.0578, "mean_absolute_difference_as_percent_of_the_mean_size": 31.0, "mean_absolute_difference_in_changes_between_members_as_percent_of_their_mean_size": 30.2}, "one-shot HSE06 against r²SCAN+rVV10": {"on_each_member's_sign": {"agree": 9, "disagree": 0, "too_close_to_tell": 2}, "on_each_pair's_order": {"agree": 43, "disagree": 4, "too_close_to_tell": 8}, "mean_difference": -0.0124, "mean_absolute_difference_as_percent_of_the_mean_size": 22.1, "mean_absolute_difference_in_changes_between_members_as_percent_of_their_mean_size": 39.5}}}, {"quantity": "the segregation energy from the second to the top layer, in eV for each atom of the first-named dopant", "methods_and_checks": ["Single points, in VASP unless another code is named, on r²SCAN+rVV10 structures that the learned potential PET-MAD searched, at 0 K with static nuclei. One-shot HSE06 is HSE06's energy and levels on r²SCAN+rVV10's orbitals, without self-consistency. Each member is in the lowest form that was found to keep its phase and its dopants' depth, and their sites in those needn't be alike. r²SCAN+rVV10's segregation energies, against 4 estimated from annealed surfaces (Y in ZrO2 and Al2O3, Ca in MgO and Mg in Al2O3): 143% off on average (our mark is 50%), and 3 are too large in size; 4 of 4 have the right sign. This missed our marks. Their trends across dopants, and the solution energies, are unchecked. A search with twice the effort, from another seed, found a lower form, by over 0.05 eV a cell, in 3 of 35 of the dopants' depths that keep their phase. The largest gain was 1.05 eV a cell, or 70% of their mean solution energy."], "members": [{"member": "2 N for O and 1 O vacancy", "r²SCAN+rVV10": -2.03, "r²SCAN": -2.001, "PBEsol": -1.746, "LDA": -1.824, "one-shot HSE06": -1.893}, {"member": "1 Sr for Zr and 1 O vacancy", "note": "Its record lists doubts.", "r²SCAN+rVV10": -1.94, "r²SCAN": -1.881, "PBEsol": -1.654, "LDA": -1.72, "one-shot HSE06": -1.804}, {"member": "1 Al for Zr and 1 interstitial H", "r²SCAN+rVV10": -0.834, "r²SCAN": -0.845, "PBEsol": -0.806, "LDA": -0.859, "one-shot HSE06": -0.871}, {"member": "1 La for Zr and 1 interstitial H", "r²SCAN+rVV10": -1.398, "r²SCAN": -1.396, "PBEsol": -1.273, "LDA": -1.22, "one-shot HSE06": -1.43}, {"member": "2 Al for Zr and 1 O vacancy", "note": "Its record lists doubts.", "r²SCAN+rVV10": -0.664, "r²SCAN": -0.674, "PBEsol": -0.552, "LDA": -0.576, "one-shot HSE06": -0.706}, {"member": "2 Gd for Zr and 1 O vacancy", "r²SCAN+rVV10": -0.661, "r²SCAN": -0.65, "PBEsol": -0.581, "LDA": -0.579, "one-shot HSE06": -0.645}, {"member": "2 La for Zr and 1 O vacancy", "note": "Its record lists doubts.", "r²SCAN+rVV10": -0.917, "r²SCAN": -0.917, "PBEsol": -0.806, "LDA": -0.774, "one-shot HSE06": -0.894}, {"member": "2 Y for Zr and 1 O vacancy", "r²SCAN+rVV10": -0.675, "r²SCAN": -0.654, "PBEsol": -0.595, "LDA": -0.6, "one-shot HSE06": -0.643}, {"member": "1 Ge for Zr", "r²SCAN+rVV10": -0.536, "r²SCAN": -0.526, "PBEsol": -0.439, "LDA": -0.531, "one-shot HSE06": -0.567}, {"member": "1 Si for Zr", "note": "Its record lists doubts.", "r²SCAN+rVV10": -0.837, "r²SCAN": -0.805, "PBEsol": -0.886, "LDA": -1.051, "one-shot HSE06": -0.861}, {"member": "1 Ti for Zr", "r²SCAN+rVV10": -0.165, "r²SCAN": -0.18, "PBEsol": -0.123, "LDA": -0.184, "one-shot HSE06": -0.201}], "agreement": {"margin": 0.03, "all methods": {"on_each_member's_sign": {"agree": 11, "disagree": 0}, "on_each_pair's_order": {"agree": 49, "disagree": 4, "too_close_to_tell": 2}}, "r²SCAN against r²SCAN+rVV10": {"on_each_member's_sign": {"agree": 11, "disagree": 0}, "on_each_pair's_order": {"agree": 51, "disagree": 0, "too_close_to_tell": 4}, "mean_difference": 0.0116, "mean_absolute_difference_as_percent_of_the_mean_size": 1.9, "mean_absolute_difference_in_changes_between_members_as_percent_of_their_mean_size": 4.0}, "PBEsol against r²SCAN+rVV10": {"on_each_member's_sign": {"agree": 11, "disagree": 0}, "on_each_pair's_order": {"agree": 49, "disagree": 1, "too_close_to_tell": 5}, "mean_difference": 0.109, "mean_absolute_difference_as_percent_of_the_mean_size": 12.1, "mean_absolute_difference_in_changes_between_members_as_percent_of_their_mean_size": 17.1}, "LDA against r²SCAN+rVV10": {"on_each_member's_sign": {"agree": 11, "disagree": 0}, "on_each_pair's_order": {"agree": 49, "disagree": 2, "too_close_to_tell": 4}, "mean_difference": 0.0672, "mean_absolute_difference_as_percent_of_the_mean_size": 11.8, "mean_absolute_difference_in_changes_between_members_as_percent_of_their_mean_size": 22.3}, "one-shot HSE06 against r²SCAN+rVV10": {"on_each_member's_sign": {"agree": 11, "disagree": 0}, "on_each_pair's_order": {"agree": 50, "disagree": 0, "too_close_to_tell": 5}, "mean_difference": 0.0129, "mean_absolute_difference_as_percent_of_the_mean_size": 5.1, "mean_absolute_difference_in_changes_between_members_as_percent_of_their_mean_size": 10.9}}}, {"quantity": "the change in the top's vacuum level over the bottom's, with the dopants in the top layer, in eV", "methods_and_checks": ["Single points, in VASP unless another code is named, on r²SCAN+rVV10 structures that the learned potential PET-MAD searched, at 0 K with static nuclei. One-shot HSE06 is HSE06's energy and levels on r²SCAN+rVV10's orbitals, without self-consistency. Each member is in the lowest form that was found to keep its phase and its dopants' depth, and their sites in those needn't be alike. It hasn't been checked against measurements. A search with twice the effort, from another seed, found a lower form, by over 0.05 eV a cell, in 3 of 35 of the dopants' depths that keep their phase. The largest gain was 1.05 eV a cell, or 70% of their mean solution energy. With hydrogen on the faces, the levels depend on which of several nearly tied arrangements is lowest. In 33 of our first 94 watered films with several forms, those within 0.1 eV of each other differed by over 0.5 eV in the vacuum's step, and by up to 1.9 eV, or 30% of an ionisation energy. A doped film often has several nearly tied forms, and which is lowest can change the vacuum's step by 1 eV, or as much as its whole size."], "members": [{"member": "2 N for O and 1 O vacancy", "r²SCAN+rVV10": -0.83, "r²SCAN": -0.84, "PBEsol": -0.82, "LDA": -0.84}, {"member": "1 Sr for Zr and 1 O vacancy", "note": "Its record lists doubts.", "r²SCAN+rVV10": -0.85, "r²SCAN": -0.85, "PBEsol": -0.84, "LDA": -0.83}, {"member": "1 Al for Zr and 1 interstitial H", "r²SCAN+rVV10": -0.45, "r²SCAN": -0.45, "PBEsol": -0.43, "LDA": -0.44}, {"member": "1 La for Zr and 1 interstitial H", "r²SCAN+rVV10": -0.68, "r²SCAN": -0.68, "PBEsol": -0.63, "LDA": -0.61}, {"member": "2 Al for Zr and 1 O vacancy", "note": "Its record lists doubts.", "r²SCAN+rVV10": -0.73, "r²SCAN": -0.73, "PBEsol": -0.7, "LDA": -0.71}, {"member": "2 Gd for Zr and 1 O vacancy", "r²SCAN+rVV10": -1.47, "r²SCAN": -1.48, "PBEsol": -1.43, "LDA": -1.43}, {"member": "2 La for Zr and 1 O vacancy", "note": "Its record lists doubts.", "r²SCAN+rVV10": -0.33, "r²SCAN": -0.34, "PBEsol": -0.31, "LDA": -0.29}, {"member": "2 Y for Zr and 1 O vacancy", "r²SCAN+rVV10": -1.45, "r²SCAN": -1.46, "PBEsol": -1.4, "LDA": -1.41}, {"member": "1 Ge for Zr", "r²SCAN+rVV10": -0.42, "r²SCAN": -0.42, "PBEsol": -0.44, "LDA": -0.47}, {"member": "1 Si for Zr", "note": "Its record lists doubts.", "r²SCAN+rVV10": 0.76, "r²SCAN": 0.76, "PBEsol": 0.69, "LDA": 0.69}, {"member": "1 Ti for Zr", "r²SCAN+rVV10": -0.25, "r²SCAN": -0.25, "PBEsol": -0.26, "LDA": -0.28}], "agreement": {"margin": 0.05, "all methods": {"on_each_member's_sign": {"agree": 11, "disagree": 0}, "on_each_pair's_order": {"agree": 50, "disagree": 0, "too_close_to_tell": 5}}, "r²SCAN against r²SCAN+rVV10": {"on_each_member's_sign": {"agree": 11, "disagree": 0}, "on_each_pair's_order": {"agree": 51, "disagree": 0, "too_close_to_tell": 4}, "mean_difference": -0.00364, "mean_absolute_difference_as_percent_of_the_mean_size": 0.5, "mean_absolute_difference_in_changes_between_members_as_percent_of_their_mean_size": 0.8}, "PBEsol against r²SCAN+rVV10": {"on_each_member's_sign": {"agree": 11, "disagree": 0}, "on_each_pair's_order": {"agree": 50, "disagree": 0, "too_close_to_tell": 5}, "mean_difference": 0.0118, "mean_absolute_difference_as_percent_of_the_mean_size": 4.0, "mean_absolute_difference_in_changes_between_members_as_percent_of_their_mean_size": 5.8}, "LDA against r²SCAN+rVV10": {"on_each_member's_sign": {"agree": 11, "disagree": 0}, "on_each_pair's_order": {"agree": 50, "disagree": 0, "too_close_to_tell": 5}, "mean_difference": 0.00727, "mean_absolute_difference_as_percent_of_the_mean_size": 4.9, "mean_absolute_difference_in_changes_between_members_as_percent_of_their_mean_size": 7.4}}}, {"quantity": "the solution energy in the middle, against the dopants' and the host's own compounds, in eV for each atom of the first-named dopant", "methods_and_checks": ["Single points, in VASP unless another code is named, on r²SCAN+rVV10 structures that the learned potential PET-MAD searched, at 0 K with static nuclei. One-shot HSE06 is HSE06's energy and levels on r²SCAN+rVV10's orbitals, without self-consistency. Each member is in the lowest form that was found to keep its phase and its dopants' depth, and their sites in those needn't be alike. r²SCAN+rVV10's segregation energies, against 4 estimated from annealed surfaces (Y in ZrO2 and Al2O3, Ca in MgO and Mg in Al2O3): 143% off on average (our mark is 50%), and 3 are too large in size; 4 of 4 have the right sign. This missed our marks. Their trends across dopants, and the solution energies, are unchecked. A search with twice the effort, from another seed, found a lower form, by over 0.05 eV a cell, in 3 of 35 of the dopants' depths that keep their phase. The largest gain was 1.05 eV a cell, or 70% of their mean solution energy."], "members": [{"member": "1 Sr for Zr and 1 O vacancy", "note": "Its record lists doubts.", "r²SCAN+rVV10": 1.513, "r²SCAN": 1.464, "PBEsol": 1.371, "LDA": 1.415, "one-shot HSE06": 1.451}, {"member": "2 Al for Zr and 1 O vacancy", "note": "Its record lists doubts.", "r²SCAN+rVV10": 1.537, "r²SCAN": 1.454, "PBEsol": 1.404, "LDA": 1.535, "one-shot HSE06": 1.418}, {"member": "2 Gd for Zr and 1 O vacancy", "r²SCAN+rVV10": 0.669, "r²SCAN": 0.693, "PBEsol": 0.618, "LDA": 0.56, "one-shot HSE06": 0.676}, {"member": "2 La for Zr and 1 O vacancy", "note": "Its record lists doubts.", "r²SCAN+rVV10": 0.88, "r²SCAN": 0.91, "PBEsol": 0.788, "LDA": 0.716, "one-shot HSE06": 0.891}, {"member": "2 Y for Zr and 1 O vacancy", "r²SCAN+rVV10": 0.693, "r²SCAN": 0.704, "PBEsol": 0.639, "LDA": 0.601, "one-shot HSE06": 0.686}, {"member": "1 Ge for Zr", "r²SCAN+rVV10": 1.132, "r²SCAN": 1.101, "PBEsol": 0.993, "LDA": 1.061, "one-shot HSE06": 1.119}, {"member": "1 Si for Zr", "note": "Its record lists doubts.", "r²SCAN+rVV10": 2.063, "r²SCAN": 2.12, "PBEsol": 1.975, "LDA": 1.932, "one-shot HSE06": 2.218}, {"member": "1 Ti for Zr", "r²SCAN+rVV10": 0.391, "r²SCAN": 0.382, "PBEsol": 0.346, "LDA": 0.409, "one-shot HSE06": 0.452}], "agreement": {"margin": 0.03, "all methods": {"on_each_member's_sign": {"agree": 8, "disagree": 0}, "on_each_pair's_order": {"agree": 26, "disagree": 1, "too_close_to_tell": 1}}, "r²SCAN against r²SCAN+rVV10": {"on_each_member's_sign": {"agree": 8, "disagree": 0}, "on_each_pair's_order": {"agree": 26, "disagree": 0, "too_close_to_tell": 2}, "mean_difference": -0.00625, "mean_absolute_difference_as_percent_of_the_mean_size": 3.3, "mean_absolute_difference_in_changes_between_members_as_percent_of_their_mean_size": 8.3}, "PBEsol against r²SCAN+rVV10": {"on_each_member's_sign": {"agree": 8, "disagree": 0}, "on_each_pair's_order": {"agree": 26, "disagree": 0, "too_close_to_tell": 2}, "mean_difference": -0.093, "mean_absolute_difference_as_percent_of_the_mean_size": 8.4, "mean_absolute_difference_in_changes_between_members_as_percent_of_their_mean_size": 7.3}, "LDA against r²SCAN+rVV10": {"on_each_member's_sign": {"agree": 8, "disagree": 0}, "on_each_pair's_order": {"agree": 26, "disagree": 0, "too_close_to_tell": 2}, "mean_difference": -0.0811, "mean_absolute_difference_as_percent_of_the_mean_size": 7.7, "mean_absolute_difference_in_changes_between_members_as_percent_of_their_mean_size": 10.9}, "one-shot HSE06 against r²SCAN+rVV10": {"on_each_member's_sign": {"agree": 8, "disagree": 0}, "on_each_pair's_order": {"agree": 26, "disagree": 0, "too_close_to_tell": 2}, "mean_difference": 0.00413, "mean_absolute_difference_as_percent_of_the_mean_size": 4.9, "mean_absolute_difference_in_changes_between_members_as_percent_of_their_mean_size": 14.0}}}, {"quantity": "the solution energy in the top layer, against the dopants' and the host's own compounds, in eV for each atom of the first-named dopant", "methods_and_checks": ["Single points, in VASP unless another code is named, on r²SCAN+rVV10 structures that the learned potential PET-MAD searched, at 0 K with static nuclei. One-shot HSE06 is HSE06's energy and levels on r²SCAN+rVV10's orbitals, without self-consistency. Each member is in the lowest form that was found to keep its phase and its dopants' depth, and their sites in those needn't be alike. r²SCAN+rVV10's segregation energies, against 4 estimated from annealed surfaces (Y in ZrO2 and Al2O3, Ca in MgO and Mg in Al2O3): 143% off on average (our mark is 50%), and 3 are too large in size; 4 of 4 have the right sign. This missed our marks. Their trends across dopants, and the solution energies, are unchecked. A search with twice the effort, from another seed, found a lower form, by over 0.05 eV a cell, in 3 of 35 of the dopants' depths that keep their phase. The largest gain was 1.05 eV a cell, or 70% of their mean solution energy."], "members": [{"member": "1 Sr for Zr and 1 O vacancy", "note": "Its record lists doubts.", "r²SCAN+rVV10": -0.637, "r²SCAN": -0.597, "PBEsol": -0.531, "LDA": -0.639, "one-shot HSE06": -0.581}, {"member": "2 Al for Zr and 1 O vacancy", "note": "Its record lists doubts.", "r²SCAN+rVV10": 0.438, "r²SCAN": 0.407, "PBEsol": 0.444, "LDA": 0.459, "one-shot HSE06": 0.363}, {"member": "2 Gd for Zr and 1 O vacancy", "r²SCAN+rVV10": -0.236, "r²SCAN": -0.204, "PBEsol": -0.221, "LDA": -0.293, "one-shot HSE06": -0.221}, {"member": "2 La for Zr and 1 O vacancy", "note": "Its record lists doubts.", "r²SCAN+rVV10": -0.207, "r²SCAN": -0.203, "PBEsol": -0.255, "LDA": -0.312, "one-shot HSE06": -0.267}, {"member": "2 Y for Zr and 1 O vacancy", "r²SCAN+rVV10": -0.191, "r²SCAN": -0.158, "PBEsol": -0.169, "LDA": -0.228, "one-shot HSE06": -0.171}, {"member": "1 Ge for Zr", "r²SCAN+rVV10": 0.479, "r²SCAN": 0.451, "PBEsol": 0.443, "LDA": 0.42, "one-shot HSE06": 0.444}, {"member": "1 Si for Zr", "note": "Its record lists doubts.", "r²SCAN+rVV10": 0.728, "r²SCAN": 0.837, "PBEsol": 0.611, "LDA": 0.284, "one-shot HSE06": 0.848}, {"member": "1 Ti for Zr", "r²SCAN+rVV10": 0.202, "r²SCAN": 0.196, "PBEsol": 0.213, "LDA": 0.187, "one-shot HSE06": 0.247}], "agreement": {"margin": 0.03, "all methods": {"on_each_member's_sign": {"agree": 8, "disagree": 0}, "on_each_pair's_order": {"agree": 23, "disagree": 3, "too_close_to_tell": 2}}, "r²SCAN against r²SCAN+rVV10": {"on_each_member's_sign": {"agree": 8, "disagree": 0}, "on_each_pair's_order": {"agree": 26, "disagree": 0, "too_close_to_tell": 2}, "mean_difference": 0.0191, "mean_absolute_difference_as_percent_of_the_mean_size": 9.1, "mean_absolute_difference_in_changes_between_members_as_percent_of_their_mean_size": 9.5}, "PBEsol against r²SCAN+rVV10": {"on_each_member's_sign": {"agree": 8, "disagree": 0}, "on_each_pair's_order": {"agree": 25, "disagree": 0, "too_close_to_tell": 3}, "mean_difference": -0.00513, "mean_absolute_difference_as_percent_of_the_mean_size": 11.6, "mean_absolute_difference_in_changes_between_members_as_percent_of_their_mean_size": 13.4}, "LDA against r²SCAN+rVV10": {"on_each_member's_sign": {"agree": 8, "disagree": 0}, "on_each_pair's_order": {"agree": 23, "disagree": 3, "too_close_to_tell": 2}, "mean_difference": -0.0872, "mean_absolute_difference_as_percent_of_the_mean_size": 23.7, "mean_absolute_difference_in_changes_between_members_as_percent_of_their_mean_size": 25.4}, "one-shot HSE06 against r²SCAN+rVV10": {"on_each_member's_sign": {"agree": 8, "disagree": 0}, "on_each_pair's_order": {"agree": 26, "disagree": 0, "too_close_to_tell": 2}, "mean_difference": 0.0107, "mean_absolute_difference_as_percent_of_the_mean_size": 13.7, "mean_absolute_difference_in_changes_between_members_as_percent_of_their_mean_size": 14.2}}}, {"quantity": "the solution energy in the middle, against the dopants' and the host's own compounds and free H2O at 0 K, in eV for each atom of the first-named dopant", "methods_and_checks": ["Single points, in VASP unless another code is named, on r²SCAN+rVV10 structures that the learned potential PET-MAD searched, at 0 K with static nuclei. One-shot HSE06 is HSE06's energy and levels on r²SCAN+rVV10's orbitals, without self-consistency. Each member is in the lowest form that was found to keep its phase and its dopants' depth, and their sites in those needn't be alike. r²SCAN+rVV10's segregation energies, against 4 estimated from annealed surfaces (Y in ZrO2 and Al2O3, Ca in MgO and Mg in Al2O3): 143% off on average (our mark is 50%), and 3 are too large in size; 4 of 4 have the right sign. This missed our marks. Their trends across dopants, and the solution energies, are unchecked. A search with twice the effort, from another seed, found a lower form, by over 0.05 eV a cell, in 3 of 35 of the dopants' depths that keep their phase. The largest gain was 1.05 eV a cell, or 70% of their mean solution energy."], "members": [{"member": "1 Al for Zr and 1 interstitial H", "r²SCAN+rVV10": 1.05, "r²SCAN": 1.076, "PBEsol": 1.006, "LDA": 0.923, "one-shot HSE06": 1.2}, {"member": "1 La for Zr and 1 interstitial H", "r²SCAN+rVV10": 0.723, "r²SCAN": 0.849, "PBEsol": 0.687, "LDA": 0.421, "one-shot HSE06": 0.968}], "agreement": {"margin": 0.03, "all methods": {"on_each_member's_sign": {"agree": 2, "disagree": 0}, "on_each_pair's_order": {"agree": 1, "disagree": 0}}, "r²SCAN against r²SCAN+rVV10": {"on_each_member's_sign": {"agree": 2, "disagree": 0}, "on_each_pair's_order": {"agree": 1, "disagree": 0}, "mean_difference": 0.076, "mean_absolute_difference_as_percent_of_the_mean_size": 8.6, "mean_absolute_difference_in_changes_between_members_as_percent_of_their_mean_size": 30.6}, "PBEsol against r²SCAN+rVV10": {"on_each_member's_sign": {"agree": 2, "disagree": 0}, "on_each_pair's_order": {"agree": 1, "disagree": 0}, "mean_difference": -0.04, "mean_absolute_difference_as_percent_of_the_mean_size": 4.5, "mean_absolute_difference_in_changes_between_members_as_percent_of_their_mean_size": 2.4}, "LDA against r²SCAN+rVV10": {"on_each_member's_sign": {"agree": 2, "disagree": 0}, "on_each_pair's_order": {"agree": 1, "disagree": 0}, "mean_difference": -0.214, "mean_absolute_difference_as_percent_of_the_mean_size": 24.2, "mean_absolute_difference_in_changes_between_members_as_percent_of_their_mean_size": 53.5}, "one-shot HSE06 against r²SCAN+rVV10": {"on_each_member's_sign": {"agree": 2, "disagree": 0}, "on_each_pair's_order": {"agree": 1, "disagree": 0}, "mean_difference": 0.197, "mean_absolute_difference_as_percent_of_the_mean_size": 22.3, "mean_absolute_difference_in_changes_between_members_as_percent_of_their_mean_size": 29.1}}}, {"quantity": "the solution energy in the top layer, against the dopants' and the host's own compounds and free H2O at 0 K, in eV for each atom of the first-named dopant", "methods_and_checks": ["Single points, in VASP unless another code is named, on r²SCAN+rVV10 structures that the learned potential PET-MAD searched, at 0 K with static nuclei. One-shot HSE06 is HSE06's energy and levels on r²SCAN+rVV10's orbitals, without self-consistency. Each member is in the lowest form that was found to keep its phase and its dopants' depth, and their sites in those needn't be alike. r²SCAN+rVV10's segregation energies, against 4 estimated from annealed surfaces (Y in ZrO2 and Al2O3, Ca in MgO and Mg in Al2O3): 143% off on average (our mark is 50%), and 3 are too large in size; 4 of 4 have the right sign. This missed our marks. Their trends across dopants, and the solution energies, are unchecked. A search with twice the effort, from another seed, found a lower form, by over 0.05 eV a cell, in 3 of 35 of the dopants' depths that keep their phase. The largest gain was 1.05 eV a cell, or 70% of their mean solution energy."], "members": [{"member": "1 Al for Zr and 1 interstitial H", "r²SCAN+rVV10": 0.123, "r²SCAN": 0.169, "PBEsol": 0.096, "LDA": -0.099, "one-shot HSE06": 0.265}, {"member": "1 La for Zr and 1 interstitial H", "r²SCAN+rVV10": -0.73, "r²SCAN": -0.663, "PBEsol": -0.744, "LDA": -0.973, "one-shot HSE06": -0.679}], "agreement": {"margin": 0.03, "all methods": {"on_each_member's_sign": {"agree": 1, "disagree": 1}, "on_each_pair's_order": {"agree": 1, "disagree": 0}}, "r²SCAN against r²SCAN+rVV10": {"on_each_member's_sign": {"agree": 2, "disagree": 0}, "on_each_pair's_order": {"agree": 1, "disagree": 0}, "mean_difference": 0.0565, "mean_absolute_difference_as_percent_of_the_mean_size": 13.2, "mean_absolute_difference_in_changes_between_members_as_percent_of_their_mean_size": 2.5}, "PBEsol against r²SCAN+rVV10": {"on_each_member's_sign": {"agree": 2, "disagree": 0}, "on_each_pair's_order": {"agree": 1, "disagree": 0}, "mean_difference": -0.0205, "mean_absolute_difference_as_percent_of_the_mean_size": 4.8, "mean_absolute_difference_in_changes_between_members_as_percent_of_their_mean_size": 1.5}, "LDA against r²SCAN+rVV10": {"on_each_member's_sign": {"agree": 1, "disagree": 1}, "on_each_pair's_order": {"agree": 1, "disagree": 0}, "mean_difference": -0.232, "mean_absolute_difference_as_percent_of_the_mean_size": 54.5, "mean_absolute_difference_in_changes_between_members_as_percent_of_their_mean_size": 2.5}, "one-shot HSE06 against r²SCAN+rVV10": {"on_each_member's_sign": {"agree": 2, "disagree": 0}, "on_each_pair's_order": {"agree": 1, "disagree": 0}, "mean_difference": 0.0965, "mean_absolute_difference_as_percent_of_the_mean_size": 22.6, "mean_absolute_difference_in_changes_between_members_as_percent_of_their_mean_size": 10.7}}}]}